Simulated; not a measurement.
{"formula": "PdIn", "space_group": "Cmcm", "property": "orbital make-up of the electronic states", "method": {"name": "r²SCAN, with Löwdin's projections of the states", "program": "our DFT code", "known_error": "In our tests on 61 crystals, our DFT code and VASP agreed within 0.05 eV on a centre and 1 point on a share nine times in ten, but another choice of orbitals often changes a share by 10 to 60% of itself, and typically moves a centre by 0.1 eV, or by 0.3 for an early metal's d and 0.7 for a metal's p."}, "notes": ["Our DFT code projects the states on free atoms' orbitals, made orthogonal by Löwdin's method, and our own script averages over energy, so counts and shares are approximate.", "A shell's centre is the mean energy of the middle 80% of its filled states, over all its element's atoms, and its marks are the means around their 10% and 90% points. Its count includes its share of the bonds, so a formally empty shell has one too.", "Energies are from the Fermi level, and states are counted down to −12 eV, or −17 for In 5s and In 5p. A shell may have gaps between its marks, so its centre is a mean and needn't be a level. Weight in a distant band can pull a mark far out, and the centre too.", "Densities of states are of both spins, and are converged to about 5%, except beside narrow peaks and in dips. Those at the Fermi level are averaged over about 0.1 eV, so beside a steep edge they take in its tail.", "The rest of the states lies in shells that aren't named, such as most elements' outer s, or in no orbital, as between the atoms. Most metals' empty p shells aren't projected on, so their neighbours' counts and shares take in part of that weight.", "These states are calculated without spin–orbit coupling, which would split In 5p."], "caution": "The crystal's structure or ground state is in some doubt; see the notes after the results.", "values": {"filled_shells": {"Pd 4d": {"electrons_per_atom": 9.4, "centre_eV": -3.36, "lower_mark_eV": -4.9, "upper_mark_eV": -2.1}, "In 5s": {"electrons_per_atom": 1.0, "centre_eV": -6.51, "lower_mark_eV": -8.9, "upper_mark_eV": -2.0}, "In 5p": {"electrons_per_atom": 2.0, "centre_eV": -3.79, "lower_mark_eV": -7.6, "upper_mark_eV": -0.6}}, "states_at_the_fermi_level_per_eV_per_atom": 0.33, "mean_states_per_eV_per_atom_in_ranges_from_the_fermi_level": {"−1.5 to 0 eV": 0.39, "−0.3 to 0 eV": 0.35, "0 to 0.3 eV": 0.34, "0 to 1.5 eV": 0.33}, "shares_at_the_fermi_level_percent": {"In 5p": 49, "Pd 4d": 29, "In 5s": 13, "the rest": 9}, "states_at_the_fermi_level_per_eV_per_atom_of_its_element": {"Pd 4d": 0.19, "In 5s": 0.087, "In 5p": 0.32}}, "structure": {"cell": {"a": 3.207, "b": 19.537, "c": 4.577}, "sites": [["Pd", "4c", 0, 0.0646, 0.25], ["Pd", "4c", 0, 0.8266, 0.25], ["In", "4c", 0, 0.4431, 0.25], ["In", "4c", 0, 0.6862, 0.25]], "relaxed_in": "r²SCAN", "starting_structure": "a calculated one from the Alexandria database"}, "ground_state": {"method": "r²SCAN", "program": "our DFT code", "energy_above_hull_meV_per_atom": 52, "magnetic_order": "none"}, "notes_on_the_results": {"notes": ["Within 1.5 eV of the Fermi level the density of states, per eV and atom and averaged over about 0.1 eV, is highest (0.44) at −1.40 eV. Within 1.5 eV of the Fermi level it is lowest (0.27) at the upper end of that range.", "The remaining notes are on the crystal's structure and ground state.", "Another structure of this formula, one built by analogy with a form of PdAl, in space group P2_13, lies 52 meV per atom below the crystal.", "Another structure of this formula, one from the Materials Project in space group Pm-3m, lies 46 meV per atom below the crystal."]}, "run_times": {"this_property": ["Our DFT code, r²SCAN single point with density of states (8 atoms, 968 k-points, 6,174-point k-mesh for the density of states): 72 s on 16 vCPUs (Intel Xeon)."]}}